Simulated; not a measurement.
{"formula": "CuMnTaO6", "space_group": "P4_2nm", "property": "effective masses", "method": {"name": "r²SCAN+U without spin–orbit coupling or phonons, as the bare bands' conductivity masses, averaged over each edge's carriers at 300 K", "program": "The DFT code and BoltzTraP2 26.3.1"}, "notes": ["A carrier's mass is the harmonic mean over directions.", "The distance to the next band is the least at one k-point, among the states within 0.1 eV of the edge.", "The masses are averaged over magnetic domains.", "The moments are held in their order, which a real crystal may have lost at 300 K. Another order, even of nearly the same energy, can halve or double a heavy mass.", "These masses can depend strongly on the U, and with the same U two codes differed by a quarter in one of our tests. Real carriers in such a crystal may hop as small polarons, which are left out.", "The remaining notes are on the crystal's structure and ground state.", "r²SCAN binds monovalent Cu in oxides too weakly against divalent Cu and the metal, by about 0.1 eV for each Cu atom in our test against measurement. So it makes Cu₂O unstable against CuO and Cu, though the real one is stable.", "r²SCAN+U can choose the wrong magnetic order, or give one to a crystal that really has none."], "caution": "Some of these results are doubtful; see the notes after them.", "values": {"electron_mass_mₑ": 11, "electron_masses_by_direction_mₑ": {"in the ab plane": 10, "along c": 12}, "electron_density_of_states_mass_mₑ": 17, "effective_density_of_conduction_states_at_300_K_per_cm3": 1.7e+21, "distance_to_the_next_conduction_band_of_its_spin_eV": 0.0, "hole_mass_mₑ": 1.9, "hole_masses_by_direction_mₑ": {"in the ab plane": 1.8, "along c": 2.0}, "hole_density_of_states_mass_mₑ": 1.8, "effective_density_of_valence_states_at_300_K_per_cm3": 6.2e+19, "distance_to_the_next_valence_band_of_its_spin_eV": 0.32}, "structure": {"cell": {"a": 4.555, "c": 8.892}, "sites": [["Cu", "2a", 0, 0, 0], ["Mn", "2a", 0, 0, 0.3328], ["Ta", "2a", 0, 0, 0.6686], ["O", "4c", 0.193, 0.193, 0.4958], ["O", "4c", 0.1905, 0.1905, 0.1723], ["O", "4c", 0.2058, 0.2058, 0.8302]], "relaxed_in": "r²SCAN+U (U = 1.7 eV on Mn)", "starting_structure": "a calculated one from the Alexandria database"}, "ground_state": {"method": "r²SCAN+U", "program": "dft", "energy_above_hull_meV_per_atom": 54, "magnetic_order": "antiferromagnetic"}, "notes_on_the_results": {"notes": ["The gap of these bands, 0.69 eV, is well under HSE06's, 1.87, but HSE06 can overstate the gaps of such compounds, so either may be the nearer.", "The magnetic cell is twice as large as the crystal's primitive cell. That folds the bands, so the next band can be the same one, brought from another wavevector.", "The remaining notes are on the crystal's structure and ground state.", "In its magnetic order, a distortion shifts atoms by up to 0.01 Å, which is averaged out in the structure that is given.", "The crystal has moments on Cu, which has no U, and in our tests on such compounds the gap in r²SCAN+U was typically a third of HSE06's."], "on_the_method": {"known_error": "We have no test on magnets or on bands as narrow as its electrons', whose masses depend strongly on the functional and the U, and whose real carriers often hop as small polarons."}}, "run_times": {"this_property": ["r²SCAN+U single point with band energies, 8 runs (36 atoms, 256 k-points, spin-polarised): from 47 s (bands at 1 k-point) to 5.8 min (bands at 160 k-points) on 16 vCPUs, summing to 30 min.", "BoltzTraP2, band interpolation and Boltzmann transport (36 atoms, 16 bands, 465 irreducible k-points): 6 s on 4 vCPUs (AMD EPYC).", "Together these used 8.0 vCPU-hours."]}}